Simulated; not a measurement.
{"material": "amorphous SiO₂/largely crystalline HfO₂ with an oxide layer of 75% Sr and 25% La", "family": "dipole layers between amorphous silica and largely crystalline hafnia", "design": {"dopant": "La", "codopant": "Sr", "share": 75}, "added_cations_1e14_per_cm2": {"La": 1.81, "Sr": 5.44}, "method": "Learned potentials made this structure. NEP89 quenched the two films, and PET-MAD relaxed them, and then, with every mass set to 25 u, melted the middle of the stack at 5000 K, held it at 3200 K for 4.5 ps, cooled it to 1400 K in 9 ps and then to 100 K, and relaxed it. r²SCAN at 500 eV (PAW, Γ point, dipole correction) then relaxed it for up to 12 steps, towards 0.12 eV/Å. Atoms tagged 0 stayed where the potentials put them, and those tagged 2 moved as one body. The undoped stacks' and crystalline oxides' values were calculated beforehand in the DFT code, with the same PAW files. A threshold shift is the vacuum step of a blank, which is the same stack with a layer of HfO₂, less this stack's.", "check_against_measurements": "This method missed its check: for six elements, differences between mean shifts were 0.32 V off, where 0.25 was allowed and predicting no change gives 0.44. That supports a large change's direction, and not its size. The other quantities are unchecked. Measured with Sr alone, in other stacks: the most negative of five caps of unknown dose (Kirsch et al., Applied Physics Letters, 2008), whose shifts were 0.25 to 0.6 V in size (Sivasubramani et al., VLSI Symposium 2007).", "limits": "There is no silicon channel, gate metal or fixed charge, and the layer was put at the interface by hand. The potentials have no explicit long-range electrostatics. PET-MAD's energies favour large dipoles more than r²SCAN's do, so it probably exaggerates differences between layers. The slab's free faces can set its gap. The melt's height is fixed by an assumed volume for each oxide, which the added thickness mostly repeats.", "note": "This is one small glass. Its step scatters from glass to glass by 0.6 to 1.2 V, depending on the layer, so only the mean of many is a prediction. A state's shares are as the DFT code divides it among the atoms, and another division would give other shares.", "zero_of_the_shifts": "The blank only adds HfO₂ to HfO₂, which should shift nothing, yet its vacuum step lies 0.26 ± 0.05 V from that of the stack with no layer, for an unknown cause. So the zero of these shifts is unsure by about that much, and those from the blank were mostly more negative than the measured ones.", "threshold_shift_of_all_cells_V": {"mean": -1.017, "standard_error": 0.077, "cells": 128, "mean_from_the_stack_with_no_layer": -0.752}, "r2SCAN": {"vacuum_step_hafnia_less_silica_eV": -0.105, "slab_gap_eV": 3.758, "highest_filled_state_shares": {"O": 0.95, "Si": 0.0, "Hf": 0.04, "Sr": 0.0, "La": 0.0}, "lowest_empty_state_shares": {"O": 0.52, "Si": 0.06, "Hf": 0.02, "Sr": 0.35, "La": 0.05}, "threshold_shift_V": -1.752, "largest_force_left_eV_per_angstrom": 0.105, "dopants": {"La": {"effective_coordination_number": 4.45, "oxygen_bond_angstrom": 2.381, "share_of_its_oxygens_on_Si": 0.27, "share_of_its_oxygens_on_Hf": 0.55}, "Sr": {"effective_coordination_number": 4.92, "oxygen_bond_angstrom": 2.498, "share_of_its_oxygens_on_Si": 0.42, "share_of_its_oxygens_on_Hf": 0.58}}, "Si_O_Si_bridges": 44, "oxygens_on_one_Si": 8, "O_O_bonds": 0}, "structure_from_the_learned_potentials": {"cell_angstrom": [10.5, 10.5, 29.0], "elements": "O O Si O Si O O O O O Si Si O O O O O O O Si O O Si O O O O O Si O O O O Si O Si O Si O O Si O O O Si O O O Si O Si Si Si Si Si O O O O O O O O O Si Si Si Si O Si O Si Hf O O O Hf Hf O O O O O O Hf Hf O O O O O O O O O O O O O O O Hf Hf O O Hf Hf O O Hf Hf O O O Hf O O Hf Hf Hf O Hf O O O O O Hf O O Hf Hf O Hf O O O O Hf Hf O O Hf Hf Sr O Sr O O La Sr O Sr La Sr O O O O O Sr", "tags": "00010011011110000011101100110101000001010110010010111111110011111000000011221221212122212111122122222211211112222122112211212112221121111212111211111111111111111", "positions_angstrom": [[3.497, 2.172, 6.139], [4.709, 10.22, 8.466], [0.591, 2.062, 8.501], [7.332, 2.491, 9.197], [2.102, 1.363, 6.149], [1.678, 7.81, 5.041], [0.836, 2.17, 10.093], [4.042, 3.763, 12.029], [9.574, 1.588, 8.157], [8.706, 0.531, 10.398], [7.168, 4.052, 9.552], [9.409, 5.287, 11.332], [6.132, 4.338, 10.748], [1.025, 2.388, 5.483], [9.637, 4.157, 6.232], [4.038, 8.484, 5.693], [7.383, 0.137, 8.108], [5.687, 0.768, 6.299], [4.668, 8.091, 10.674], [4.803, 4.996, 11.336], [10.223, 6.307, 10.303], [10.448, 8.305, 8.774], [4.317, 1.015, 9.382], [8.592, 4.443, 10.183], [1.365, 6.654, 7.421], [8.922, 6.267, 7.852], [8.038, 7.704, 9.862], [2.306, 7.775, 9.72], [2.509, 8.99, 5.799], [9.323, 8.82, 11.808], [2.26, 10.498, 5.274], [2.814, 0.562, 9.914], [4.19, 7.248, 8.07], [8.236, 1.189, 8.976], [9.948, 6.637, 5.506], [6.011, 10.142, 7.44], [7.526, 5.428, 5.812], [3.827, 7.19, 9.632], [5.747, 3.474, 6.214], [4.292, 8.606, 13.317], [4.978, 2.168, 6.753], [8.321, 6.323, 12.083], [10.219, 4.567, 12.45], [4.911, 2.234, 8.396], [9.001, 5.64, 6.36], [6.711, 8.388, 12.193], [5.216, 6.1, 6.174], [1.629, 1.094, 7.697], [1.696, 1.125, 10.964], [0.963, 3.523, 7.86], [5.143, 7.82, 12.226], [9.394, 7.118, 9.141], [6.651, 7.423, 16.469], [4.228, 2.153, 12.123], [8.082, 7.806, 11.5], [3.89, 5.661, 10.165], [5.127, 6.183, 12.41], [2.61, 1.67, 12.198], [6.573, 4.87, 8.266], [2.074, 9.091, 7.352], [5.149, 6.724, 16.381], [4.954, 1.465, 10.824], [0.597, 0.109, 11.641], [4.851, 1.649, 13.48], [9.384, 10.481, 11.777], [6.244, 4.941, 6.659], [4.938, 7.596, 6.701], [1.471, 7.997, 8.347], [6.199, 8.6, 6.974], [1.042, 6.544, 5.822], [1.518, 5.007, 5.539], [0.704, 3.779, 6.258], [9.907, 9.045, 19.767], [8.092, 2.702, 19.887], [6.396, 6.522, 22.144], [9.896, 3.999, 21.954], [6.349, 3.668, 19.784], [8.146, 5.407, 22.436], [8.142, 9.286, 23.89], [8.176, 10.34, 20.234], [6.396, 3.998, 21.952], [8.144, 5.162, 20.307], [2.895, 6.521, 22.146], [1.013, 2.992, 15.468], [4.645, 5.408, 22.436], [1.144, 0.159, 22.422], [8.149, 6.847, 23.956], [2.643, 2.494, 18.023], [9.895, 1.278, 22.136], [2.811, 10.373, 18.309], [2.956, 7.618, 18.194], [10.201, 2.469, 18.208], [6.374, 5.174, 18.396], [4.643, 9.287, 23.894], [4.646, 6.846, 23.959], [1.206, 5.157, 20.215], [6.393, 9.25, 21.94], [4.644, 4.033, 23.905], [9.896, 6.524, 22.134], [4.643, 1.591, 23.951], [9.896, 9.253, 21.938], [6.396, 7.996, 23.526], [4.67, 6.431, 18.649], [4.736, 7.876, 20.0], [2.895, 9.248, 21.94], [8.242, 6.331, 18.642], [9.884, 3.689, 19.827], [3.052, 5.069, 18.328], [7.842, 6.285, 16.401], [1.144, 5.407, 22.435], [9.896, 7.995, 23.521], [1.146, 4.033, 23.907], [1.145, 1.59, 23.953], [4.623, 5.142, 20.303], [2.895, 7.996, 23.527], [2.894, 1.274, 22.134], [9.936, 7.632, 18.061], [4.645, 1.102, 18.245], [9.895, 2.74, 23.534], [6.395, 2.74, 23.532], [1.275, 5.836, 16.534], [1.14, 1.178, 18.733], [8.144, 4.033, 23.908], [9.885, 5.13, 18.39], [2.894, 3.997, 21.951], [4.62, 10.39, 20.25], [4.336, 0.663, 16.247], [4.644, 0.158, 22.42], [1.14, 6.846, 23.956], [6.395, 1.274, 22.138], [2.181, 4.038, 16.624], [2.913, 3.712, 19.897], [8.145, 1.591, 23.954], [2.934, 9.03, 19.822], [1.208, 2.581, 20.23], [4.577, 2.562, 19.894], [1.127, 10.396, 20.325], [1.144, 9.286, 23.893], [1.133, 6.411, 18.538], [8.145, 0.161, 22.421], [6.983, 8.725, 15.612], [8.207, 7.853, 19.977], [6.462, 9.147, 19.814], [2.895, 2.74, 23.53], [10.068, 5.141, 14.778], [3.697, 3.717, 15.524], [8.164, 1.198, 18.096], [1.611, 9.754, 14.993], [6.18, 10.325, 18.23], [2.688, 1.447, 14.846], [5.853, 4.254, 16.129], [6.556, 7.72, 18.128], [6.45, 10.362, 13.922], [10.102, 8.824, 15.87], [3.622, 8.788, 16.075], [10.206, 10.256, 18.118], [8.714, 0.466, 13.117], [1.146, 7.91, 19.97], [6.093, 2.573, 17.878], [10.49, 7.445, 14.358], [1.426, 8.383, 12.799]]}, "structure_after_r2SCAN": {"cell_angstrom": [10.5, 10.5, 29.0], "elements": "O O Si O Si O O O O O Si Si O O O O O O O Si O O Si O O O O O Si O O O O Si O Si O Si O O Si O O O Si O O O Si O Si Si Si Si Si O O O O O O O O O Si Si Si Si O Si O Si Hf O O O Hf Hf O O O O O O Hf Hf O O O O O O O O O O O O O O O Hf Hf O O Hf Hf O O Hf Hf O O O Hf O O Hf Hf Hf O Hf O O O O O Hf O O Hf Hf O Hf O O O O Hf Hf O O Hf Hf Sr O Sr O O La Sr O Sr La Sr O O O O O Sr", "tags": "00010011011110000011101100110101000001010110010010111111110011111000000011221221212122212111122122222211211112222122112211212112221121111212111211111111111111111", "positions_angstrom": [[3.497, 2.172, 6.139], [4.709, 10.22, 8.466], [0.591, 2.062, 8.501], [7.338, 2.494, 9.168], [2.102, 1.363, 6.149], [1.678, 7.81, 5.041], [0.869, 2.191, 10.084], [4.05, 3.708, 11.976], [9.574, 1.588, 8.157], [8.704, 0.529, 10.394], [7.185, 4.048, 9.541], [9.487, 5.231, 11.288], [6.155, 4.311, 10.738], [1.025, 2.388, 5.483], [9.637, 4.157, 6.232], [4.038, 8.484, 5.693], [7.383, 0.137, 8.108], [5.687, 0.768, 6.299], [4.703, 8.055, 10.652], [4.813, 4.949, 11.314], [10.292, 6.261, 10.256], [10.448, 8.305, 8.774], [4.316, 1.012, 9.364], [8.612, 4.458, 10.127], [1.365, 6.654, 7.421], [8.922, 6.267, 7.852], [8.085, 7.662, 9.891], [2.321, 7.758, 9.712], [2.509, 8.99, 5.799], [9.347, 8.842, 11.828], [2.26, 10.498, 5.274], [2.817, 0.563, 9.882], [4.19, 7.248, 8.07], [8.236, 1.189, 8.976], [9.948, 6.637, 5.506], [6.011, 10.142, 7.44], [7.526, 5.428, 5.812], [3.842, 7.16, 9.626], [5.747, 3.474, 6.214], [4.374, 8.542, 13.266], [4.978, 2.168, 6.753], [8.457, 6.286, 12.09], [10.281, 4.388, 12.321], [4.911, 2.234, 8.396], [9.001, 5.64, 6.36], [6.777, 8.312, 12.184], [5.216, 6.1, 6.174], [1.629, 1.094, 7.697], [1.72, 1.136, 10.952], [0.963, 3.523, 7.86], [5.226, 7.762, 12.183], [9.424, 7.091, 9.146], [7.245, 7.236, 16.129], [4.282, 2.104, 12.078], [8.17, 7.766, 11.526], [3.898, 5.629, 10.146], [5.163, 6.135, 12.372], [2.671, 1.609, 12.18], [6.573, 4.87, 8.266], [2.074, 9.091, 7.352], [5.747, 6.58, 15.997], [4.993, 1.44, 10.768], [0.62, 0.101, 11.566], [4.995, 1.527, 13.35], [9.422, 10.501, 11.77], [6.244, 4.941, 6.659], [4.938, 7.596, 6.701], [1.471, 7.997, 8.347], [6.199, 8.6, 6.974], [1.042, 6.544, 5.822], [1.518, 5.007, 5.539], [0.704, 3.779, 6.258], [10.513, 8.821, 19.411], [8.692, 2.476, 19.495], [7.03, 6.278, 21.764], [10.53, 3.755, 21.574], [6.95, 3.416, 19.396], [8.78, 5.163, 22.056], [8.776, 9.042, 23.51], [8.81, 10.107, 19.853], [7.03, 3.754, 21.572], [8.8, 4.918, 19.919], [3.53, 6.278, 21.765], [1.62, 2.99, 15.144], [5.279, 5.164, 22.056], [1.778, -0.085, 22.042], [8.783, 6.603, 23.576], [3.228, 2.248, 17.511], [10.529, 1.035, 21.756], [3.4, 10.129, 17.93], [3.584, 7.364, 17.926], [10.794, 2.225, 17.848], [7.0, 4.93, 18.017], [5.277, 9.043, 23.513], [5.28, 6.602, 23.579], [1.808, 4.907, 19.837], [7.027, 9.006, 21.56], [5.278, 3.789, 23.525], [10.53, 6.281, 21.754], [5.278, 1.347, 23.57], [10.53, 9.009, 21.558], [7.03, 7.753, 23.146], [5.302, 6.2, 18.324], [5.384, 7.638, 19.667], [3.53, 9.004, 21.559], [8.86, 6.099, 18.285], [10.499, 3.461, 19.436], [3.671, 4.841, 17.998], [8.441, 6.092, 16.042], [1.778, 5.163, 22.054], [10.53, 7.751, 23.141], [1.78, 3.789, 23.526], [1.779, 1.347, 23.572], [5.264, 4.888, 19.93], [3.53, 7.752, 23.147], [3.529, 1.03, 21.754], [10.518, 7.4, 17.728], [5.278, 0.81, 17.861], [10.53, 2.497, 23.154], [7.029, 2.496, 23.152], [2.031, 5.826, 16.165], [1.75, 0.947, 18.351], [8.778, 3.789, 23.528], [10.513, 4.892, 17.957], [3.528, 3.754, 21.571], [5.237, 10.153, 19.847], [4.942, 0.252, 15.89], [5.278, -0.086, 22.04], [1.775, 6.602, 23.576], [7.029, 1.03, 21.758], [2.91, 3.987, 16.221], [3.529, 3.459, 19.524], [8.779, 1.347, 23.574], [3.553, 8.804, 19.467], [1.846, 2.337, 19.834], [5.177, 2.307, 19.482], [1.75, 10.161, 19.945], [1.778, 9.042, 23.512], [1.735, 6.201, 18.209], [8.779, -0.083, 22.041], [7.705, 8.54, 15.324], [8.82, 7.608, 19.633], [7.097, 8.903, 19.452], [3.529, 2.496, 23.15], [10.614, 4.976, 14.622], [4.415, 3.703, 15.151], [8.778, 0.969, 17.716], [1.866, 9.661, 14.745], [6.833, 10.079, 17.861], [3.056, 1.169, 14.826], [6.588, 4.071, 15.726], [7.181, 7.48, 17.786], [6.6, 10.301, 14.023], [10.36, 8.611, 15.564], [3.809, 8.328, 15.728], [10.817, 10.018, 17.742], [8.818, 0.542, 13.116], [1.75, 7.678, 19.616], [6.691, 2.314, 17.453], [10.947, 7.264, 14.044], [1.724, 8.426, 12.558]]}, "run_times": ["melt and quench of 2 cells with the learned potential PET-MAD, 64 runs (161 atoms): 2,054 to 5,359 s each on 4 vCPUs (AMD EPYC, Intel Xeon).", "r²SCAN relaxation, 128 runs (161 atoms): 134 to 1,491 s each on 16 vCPUs (AMD EPYC, Intel Xeon).", "HSE06 single point, 4 runs (161 atoms): 350 to 534 s each on 16 vCPUs (AMD EPYC)."]}